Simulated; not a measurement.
{"formula": "SmPS4", "space_group": "I4_1/acd", "property": "phonon spectrum", "method": {"name": "harmonic phonons by finite displacements in r²SCAN", "program": "Our DFT code for the forces and phonopy 4.13 for the interpolation, with our own scripts for the force constants and sums", "known_error": "In our tests of r²SCAN on insulators without moments, the highest optical frequency at Γ, without any longitudinal shift, was typically 1.3% from the measured one (91 crystals) and the entropy at 298 K 1.2% (62), with nine in ten within about 6 and 4%, but one soft polar mode was 30% too low."}, "notes": ["The force constants are from frozen waves at 3 distinct wavevectors, on a superlattice that is at least 15 Å across.", "The LO–TO splitting is from Born charges and ε∞ found by perturbation theory in our DFT code with r²SCAN.", "The sums over the modes are given whether or not the crystal survives to each temperature, and leave out anharmonicity and thermal expansion.", "The sums also lack the part of the 4f electrons that are held in the core.", "An instability between the calculated wavevectors could be missed, as could a weak one to a uniform strain.", "The Debye temperature is that of a Debye spectrum with the same mean frequency, and can lie far from the usual one, which rests on the sound waves.", "The dispersion's lines are in the reciprocal axes of the conventional cell, and run from Γ up to the wave that doubles the primitive cell. A point with * is interpolated, which is least sure for the lowest branches, and can make a real mode imaginary. At ζ = 0 the longitudinal modes have their shift for that direction. Only the lowest and the highest modes are listed, and … stands for the rest.", "Wavevectors q are in the reciprocal axes of the conventional cell.", "Our tests of these vibrations against measurement had no crystal with a partly filled 4f shell in the core.", "The remaining notes are on the crystal's structure and ground state.", "Sm is calculated as trivalent, with its 4f electrons held in the core, so their moment and levels are left out. Its PAW file is pslibrary's, regenerated with an added f projector that was set by agreement with VASP.", "Sm's empty 4f level may really lie below the conduction band, and narrow the gap.", "The gap in r²SCAN is usually too narrow, unless a real 4f level lies inside it."], "caution": "The crystal's structure or ground state is in some doubt; see the notes after the results.", "values": {"has_imaginary_modes": false, "highest_frequency_cm-1": 596, "optical_frequencies_at_gamma_cm-1": [52, 52, 58, 58, 59, 59, 62, 64, 64, 67, 67, 67, 78, 81, 83, 84, 84, 86, 86, 95, 96, 96, 97, 101, 102, 102, 104, 104, 111, 115, 117, 117, 120, 120, 120, 121, 121, 128, 128, 128, 132, 132, 137, 137, 137, 140, 142, 145, 145, 150, 157, 158, 158, 160, 160, 163, 166, 167, 172, 174, 174, 174, 174, 176, 176, 180, 188, 188, 188, 190, 193, 197, 197, 198, 199, 210, 212, 248, 248, 252, 252, 252, 253, 253, 256, 256, 257, 257, 259, 261, 272, 275, 279, 280, 281, 281, 285, 285, 288, 290, 294, 296, 296, 298, 306, 306, 313, 314, 319, 422, 422, 426, 426, 426, 429, 429, 430, 555, 557, 557, 559, 559, 563, 563, 563, 566, 568, 568, 571, 572, 573, 573, 575, 576, 576, 579, 583, 583, 590, 594, 596], "frequencies_at_zone_boundary_cm-1": {"q = (0, 0, 1)": [33, 33, 46, 46, 49, 49, 61, 61, 64, 64, 68, 68, 68, 68, 78, 78, 82, 82, 87, 87, 88, 88, 93, 93, 94, 94, 100, 100, 103, 103, 108, 108, 110, 110, 110, 110, 117, 117, 124, 124, 130, 130, 131, 131, 138, 138, 140, 140, 146, 146, 150, 150, 152, 152, 158, 158, 160, 160, 164, 164, 172, 172, 173, 173, 173, 173, 174, 174, 184, 184, 187, 187, 191, 191, 198, 198, 199, 199, 210, 210, 245, 245, 252, 252, 256, 256, 257, 257, 258, 258, 261, 261, 268, 268, 272, 272, 274, 274, 284, 284, 288, 288, 295, 295, 296, 296, 307, 307, 309, 309, 316, 316, 424, 424, 426, 426, 426, 426, 429, 429, 557, 557, 558, 558, 560, 560, 563, 563, 563, 563, 573, 573, 574, 574, 577, 577, 579, 579, 585, 585, 589, 589, 596, 596], "q = (1/2, 1/2, 0)": [45, 45, 51, 51, 56, 56, 56, 56, 62, 62, 64, 64, 69, 69, 73, 73, 75, 75, 86, 86, 91, 91, 92, 92, 96, 96, 102, 102, 106, 106, 106, 106, 108, 108, 108, 108, 123, 123, 124, 124, 128, 128, 132, 132, 139, 139, 140, 140, 145, 145, 148, 148, 154, 154, 158, 158, 164, 164, 165, 165, 166, 166, 169, 169, 170, 170, 177, 177, 181, 181, 183, 183, 201, 201, 202, 202, 202, 202, 204, 204, 252, 252, 252, 252, 255, 255, 257, 257, 258, 258, 261, 261, 264, 264, 271, 271, 276, 276, 284, 284, 285, 285, 292, 292, 302, 302, 308, 308, 312, 312, 316, 316, 424, 424, 426, 426, 427, 427, 428, 428, 557, 557, 558, 558, 563, 563, 566, 566, 567, 567, 570, 570, 572, 572, 577, 577, 584, 584, 585, 585, 588, 588, 590, 590]}, "dispersion_cm-1": {"(ζ, 0, 0)": {"ζ = 0": [0, 0, 0, 52, 52, 58, 58, 59, 59, 62, 64, 64, 67, 67, 67, 78, 81, 83, 84, 84, 87, 87, 95, "…", 583, 583, 588, 590, 594, 596], "ζ = 1/2*": [30, 38, 46, 52, 53, 54, 58, 59, 61, 65, 65, 66, 67, 70, 71, "…", 588, 588, 589, 589, 594], "ζ = 1": [33, 33, 46, 46, 49, 49, 61, 61, 64, 64, 68, 68, 68, 68, 78, 78, 82, 82, 87, 87, 88, 88, 93, 93, 95, 95, 100, 100, 103, 103, "…", 577, 577, 579, 579, 585, 585, 589, 589, 596, 596]}, "(ζ, ζ, 0)": {"ζ = 0": [0, 0, 0, 52, 52, 58, 58, 59, 59, 62, 64, 64, 67, 67, 67, 78, 81, 83, 84, 84, 87, 87, 95, "…", 583, 583, 588, 590, 594, 596], "ζ = 1/4*": [23, 28, 44, 53, 55, 58, 58, 58, 58, 61, 64, 65, 67, 67, 68, 70, "…", 586, 588, 590, 591, 594], "ζ = 1/2": [45, 45, 51, 51, 56, 56, 56, 56, 62, 62, 64, 64, 69, 69, 73, 73, 75, 75, 86, 86, 91, 91, 92, 92, 96, 96, 101, 101, 106, 106, 106, 106, "…", 577, 577, 584, 584, 585, 585, 588, 588, 590, 590]}, "(0, 0, ζ)": {"ζ = 0": [0, 0, 0, 52, 52, 58, 58, 59, 59, 62, 64, 64, 67, 67, 67, 78, 81, 83, 84, 84, 87, 87, 95, 97, 97, "…", 583, 583, 590, 594, 596, 596], "ζ = 1/2*": [22, 22, 43, 46, 46, 59, 59, 60, 60, 63, 65, 65, 66, 66, 66, 79, 81, 86, 86, 88, 88, 88, 93, "…", 584, 584, 589, 594, 595, 596], "ζ = 1": [33, 33, 46, 46, 49, 49, 61, 61, 64, 64, 68, 68, 68, 68, 78, 78, 82, 82, 87, 87, 88, 88, 93, 93, 95, 95, 100, 100, 103, 103, "…", 577, 577, 579, 579, 585, 585, 589, 589, 596, 596]}}, "density_of_states": {"bin_width_cm-1": 40, "percent_of_modes": [1, 11, 13, 14, 13, 3, 12, 10, 0, 0, 6, 0, 0, 3, 14]}, "mean_frequency_cm-1": 250, "mean_frequency_by_element_cm-1": {"Sm": 99, "P": 419, "S": 246}, "debye_temperature_of_the_mean_frequency_K": 481, "widest_gap_cm-1": 125, "branch_groups": [{"branches": 80, "range_cm-1": [0, 212], "kinetic_energy_percent": {"S": 62, "Sm": 29}}, {"branches": 32, "range_cm-1": [245, 319], "kinetic_energy_percent": {"S": 90}}, {"branches": 8, "range_cm-1": [422, 430], "kinetic_energy_percent": {"S": 100}}, {"branches": 24, "range_cm-1": [555, 596], "kinetic_energy_percent": {"P": 62, "S": 38}}], "zero_point_energy_meV_per_atom": 46.6, "vibrational_free_energy_meV_per_atom": {"50 K": 46, "100 K": 43, "200 K": 27, "298 K": 2, "600 K": -114, "1000 K": -325}, "vibrational_entropy_J_per_K_mol_atoms": {"50 K": 3.1, "100 K": 9.4, "200 K": 20.2, "298 K": 28.3, "600 K": 44.3, "1000 K": 56.7}, "isochoric_heat_capacity_J_per_K_mol_atoms": {"50 K": 5.9, "100 K": 12.4, "200 K": 18.7, "298 K": 21.4, "600 K": 23.9, "1000 K": 24.6}, "isochoric_specific_heat_at_298_K_J_per_g_K": 0.415, "mean_on_site_force_constant_N_per_m": {"Sm": 109, "P": 394, "S": 153}, "rms_displacement_along_one_axis_at_298_K_Å": {"Sm": 0.098, "P": 0.094, "S": 0.112}, "rms_displacement_along_one_axis_at_0_K_Å": {"Sm": 0.038, "P": 0.047, "S": 0.055}, "rms_displacement_by_axis_at_298_K_Å": {"Sm": {"c": 0.091, "perpendicular to c": 0.102}, "P": {"c": 0.087, "perpendicular to c": 0.097}, "S": {"c": 0.108, "perpendicular to c": 0.114}}}, "structure": {"origin_choice": 2, "cell": {"a": 10.862, "c": 19.284}, "sites": [["Sm", "8a", 0, 0.25, 0.375], ["Sm", "8b", 0, 0.25, 0.125], ["P", "16e", 0.0377, 0, 0.25], ["S", "32g", 0.0666, 0.0027, 0.8378], ["S", "32g", 0.0906, 0.1131, 0.0024]], "relaxed_in": "r²SCAN", "starting_structure": "a calculated one from the Materials Project"}, "ground_state": {"method": "r²SCAN", "program": "our DFT code", "energy_above_hull_meV_per_atom": 0, "magnetic_order_without_4f_moments": "none"}, "notes_on_the_results": {"notes": ["The optical frequencies at Γ are without the shift of the longitudinal modes, which takes none above the highest.", "The zone's boundary is listed only where a wave doubles the cell. The softest mode there has 59% of its kinetic energy on Sm and 35% on S, and moves the atoms mostly perpendicular to c.", "The remaining notes are on the crystal's structure and ground state.", "Learned potentials relaxed some other structures of this formula and put them higher, and DFT didn't calculate them, so one may still be lower."]}, "run_times": {"this_property": ["Our DFT code, r²SCAN single point (48 atoms, 16 k-points): 74 s on 4 vCPUs (Intel Xeon).", "Our DFT code, r²SCAN single point, 49 runs: from 38 s (48 atoms, 16 k-points) to 3.0 min (96 atoms, 8 k-points) on 16 vCPUs (Intel Xeon), summing to 77 min.", "Our DFT code, r²SCAN DFPT permittivity and Born charges with their ground state (48 atoms, 16 k-points, 16-point k-mesh for the field's response in a reduced basis): 13 min on 16 vCPUs (Intel Xeon).", "phonopy, phonon spectrum and thermal properties from given force constants (48 atoms): 9 s on 4 vCPUs (AMD EPYC).", "phonopy, phonon density of states from given force constants (48 atoms): 3 s on 4 vCPUs (AMD EPYC).", "phonopy, phonon dispersion from given force constants (48 atoms): 3 s on 4 vCPUs (AMD EPYC).", "Together these used 24 vCPU-hours."]}}